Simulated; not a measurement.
{"formula": "BiCrF5", "space_group": "C2/c", "property": "band gap", "method": {"name": "HSE06, without phonons or spin–orbit coupling, but for the values that name the coupling", "program": "dft", "known_error": "In our tests on 44 magnetic insulators of 3d metals, HSE06 missed the measured gap, mostly an edge of absorption, by 0.7 eV on average, and was usually too wide."}, "notes": ["Whether the gap is direct is judged in the zone of the magnetic cell, which is twice as large as the crystal's primitive cell and folds its bands.", "Excitations within a partly filled d shell can absorb light far below this gap.", "That is with the moments along c, and is only an estimate, since a magnet's band edges may be other states in the two methods.", "The remaining notes are on the crystal's structure and ground state.", "r²SCAN+U can choose the wrong magnetic order, or give one to a crystal that really has none."], "values": {"band_gap_eV": 3.48, "gap_type": "direct", "least_direct_gap_eV": 3.48, "band_gap_with_spin_orbit_eV": 2.87, "sizes_of_the_largest_moments_within_atomic_spheres_μB": {"Cr": 3.11}}, "structure": {"cell": {"a": 9.121, "b": 7.379, "c": 7.493, "beta": 113.82}, "sites": [["Bi", "4e", 0, 0.4485, 0.25], ["Cr", "4a", 0, 0, 0], ["F", "4e", 0, 0.0986, 0.25], ["F", "8f", 0.0011, 0.3264, 0.945], ["F", "8f", 0.2351, 0.0117, 0.6198]], "relaxed_in": "r²SCAN+U (U = 1 eV on Cr)", "starting_structure": "a calculated one from the Alexandria database"}, "ground_state": {"method": "r²SCAN+U", "program": "dft", "energy_above_hull_meV_per_atom": 136, "band_gap_eV": 2.14, "band_gap_with_spin_orbit_eV": 1.53, "magnetic_order": "antiferromagnetic"}, "notes_on_the_results": {"notes": ["The gap with spin–orbit coupling is HSE06's, less the 0.61 eV that the coupling takes from the gap in r²SCAN+U on this structure."]}, "run_times": {"this_property": ["HSE06 single point with band energies (28 atoms, 18 k-points, bands at 8 k-points, spin-polarised): 66 s on 16 vCPUs (AMD EPYC)."]}}